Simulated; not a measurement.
{"series": "Core levels after adsorption of SiMe2Cl2 on the metals, nitrides and oxides that meet in selective deposition", "what_changes": "the surface", "about": "These values are gathered from the members' own records, and the series may have further members that aren't given here. A pair of members is compared in the methods that have both. The methods disagree on it if two put it in opposite orders, each by more than any stated margin, and it's otherwise too close to tell if one is within that margin. Signs are counted likewise. A percentage is null where the mean size is within the margin. Agreement between methods doesn't show that they're right.", "quantities": [{"quantity": "Si 2p3/2 binding energy from the Fermi level, in eV", "methods_and_checks": ["Plane-wave PAW DFT in VASP 6.6.1, as the difference of total energies with and without a core hole, corrected on a surface for the hole's periodic images. Each functional takes the same structure, which r²SCAN+rVV10 in our DFT code relaxed, mostly from a learned potential's proposal. Each element's binding energies are tied to one measured line, so the functionals' agreement on their size shows little, and it's their changes between members that test them. The runs have a frozen core, and on our test molecules r²SCAN's 2p shifts of Al, Si, P and S were on average 6 to 7% larger than all-electron PySCF's, by up to 0.6 eV, and some metals' were off by as large a share or more. A small shift whose initial- and final-state parts nearly cancel can be off by a larger one. A member with unlike atoms of an element gives the sort that its note names. Unless the quantity names an element, that atom can be of another element from one member to the next, as the one that binds comes first. Outside metals each face has its own zero, its vacuum level, so a change of binding energy between faces includes that of their potentials, and spectra wouldn't show it as it stands. Members can differ in their site and coverage, and their own records have the known errors."], "members": [{"member": "bare Ru(0001)", "note": "2p3/2 of Si in SiMe2Cl2, bonded to 2 C and 2 Cl; its sort is unchecked against measurements", "r²SCAN": 102.32, "RPBE": 102.13, "PBEsol": 102.06}, {"member": "Ru(0001), with a quarter layer of O in hcp hollows (2×2)", "note": "2p3/2 of Si in SiMe2Cl2, bonded to 2 C and 2 Cl; its sort is unchecked against measurements", "r²SCAN": 101.98, "RPBE": 101.87, "PBEsol": 101.78}, {"member": "bare TiN(100)", "note": "2p3/2 of Si in SiMe2Cl2, bonded to 2 C and 2 Cl, and to N of the surface; its own record has a doubt; its sort is unchecked against measurements", "r²SCAN": 102.21, "RPBE": 102.05, "PBEsol": 102.01}], "agreement": {"margin": 0.1, "all methods": {"on_each_member's_sign": {"agree": 3, "disagree": 0}, "on_each_pair's_order": {"agree": 2, "disagree": 0, "too_close_to_tell": 1}}, "RPBE against r²SCAN": {"on_each_member's_sign": {"agree": 3, "disagree": 0}, "on_each_pair's_order": {"agree": 2, "disagree": 0, "too_close_to_tell": 1}, "mean_difference": -0.153, "mean_absolute_difference_as_percent_of_the_mean_size": 0.2, "mean_absolute_difference_in_changes_between_members_as_percent_of_their_mean_size": 23.5}, "PBEsol against r²SCAN": {"on_each_member's_sign": {"agree": 3, "disagree": 0}, "on_each_pair's_order": {"agree": 2, "disagree": 0, "too_close_to_tell": 1}, "mean_difference": -0.22, "mean_absolute_difference_as_percent_of_the_mean_size": 0.2, "mean_absolute_difference_in_changes_between_members_as_percent_of_their_mean_size": 17.6}}}, {"quantity": "shift from free SiMe2Cl2's Si bonded to 2 C and 2 Cl, in eV", "methods_and_checks": ["Plane-wave PAW DFT in VASP 6.6.1, as the difference of total energies with and without a core hole, corrected on a surface for the hole's periodic images. Each functional takes the same structure, which r²SCAN+rVV10 in our DFT code relaxed, mostly from a learned potential's proposal. Each element's binding energies are tied to one measured line, so the functionals' agreement on their size shows little, and it's their changes between members that test them. The runs have a frozen core, and on our test molecules r²SCAN's 2p shifts of Al, Si, P and S were on average 6 to 7% larger than all-electron PySCF's, by up to 0.6 eV, and some metals' were off by as large a share or more. A small shift whose initial- and final-state parts nearly cancel can be off by a larger one. A member with unlike atoms of an element gives the sort that its note names. Unless the quantity names an element, that atom can be of another element from one member to the next, as the one that binds comes first. Outside metals each face has its own zero, its vacuum level, so a change of binding energy between faces includes that of their potentials, and spectra wouldn't show it as it stands. Members can differ in their site and coverage, and their own records have the known errors."], "members": [{"member": "bare Ru(0001)", "note": "2p3/2 of Si in SiMe2Cl2, bonded to 2 C and 2 Cl; counted from free SiMe2Cl2's Si bonded to 2 C and 2 Cl; its sort is unchecked against measurements", "r²SCAN": -0.69, "RPBE": -0.9, "PBEsol": -0.75}, {"member": "Ru(0001), with a quarter layer of O in hcp hollows (2×2)", "note": "2p3/2 of Si in SiMe2Cl2, bonded to 2 C and 2 Cl; counted from free SiMe2Cl2's Si bonded to 2 C and 2 Cl; its sort is unchecked against measurements", "r²SCAN": -0.88, "RPBE": -1.0, "PBEsol": -0.9}, {"member": "bare TiN(100)", "note": "2p3/2 of Si in SiMe2Cl2, bonded to 2 C and 2 Cl, and to N of the surface; counted from free SiMe2Cl2's Si bonded to 2 C and 2 Cl; its own record has a doubt; its sort is unchecked against measurements", "r²SCAN": -3.15, "RPBE": -3.22, "PBEsol": -3.07}, {"member": "hydroxylated monoclinic HfO₂(-111), with 2.3 terminal OH and 2.3 bridging OH per nm²", "note": "2p3/2 of Si in SiMe2Cl2, bonded to 2 C and Cl, and to O of the surface; counted from free SiMe2Cl2's Si bonded to 2 C and 2 Cl; its own record has a doubt; its sort is unchecked against measurements", "r²SCAN": -0.88, "HSE06": -0.83, "PBEsol": -0.94}, {"member": "amorphous SiO₂ with 4.1 OH per nm²", "note": "2p3/2 of Si in SiMe2Cl2 (which has no bond to the surface), bonded to 2 C and 2 Cl; counted from free SiMe2Cl2's Si bonded to 2 C and 2 Cl; its sort is unchecked against measurements", "r²SCAN": -0.34, "HSE06": -0.34, "PBEsol": -0.4}], "agreement": {"margin": 0.1, "all methods": {"on_each_member's_sign": {"agree": 5, "disagree": 0}, "on_each_pair's_order": {"agree": 8, "disagree": 0, "too_close_to_tell": 2}}, "PBEsol against r²SCAN": {"on_each_member's_sign": {"agree": 5, "disagree": 0}, "on_each_pair's_order": {"agree": 9, "disagree": 0, "too_close_to_tell": 1}, "mean_difference": -0.024, "mean_absolute_difference_as_percent_of_the_mean_size": 4.7, "mean_absolute_difference_in_changes_between_members_as_percent_of_their_mean_size": 5.5}, "RPBE against r²SCAN": {"on_each_member's_sign": {"agree": 3, "disagree": 0}, "on_each_pair's_order": {"agree": 2, "disagree": 0, "too_close_to_tell": 1}, "mean_difference": -0.133, "mean_absolute_difference_as_percent_of_the_mean_size": 8.5, "mean_absolute_difference_in_changes_between_members_as_percent_of_their_mean_size": 5.7}, "HSE06 against r²SCAN": {"on_each_member's_sign": {"agree": 2, "disagree": 0}, "on_each_pair's_order": {"agree": 1, "disagree": 0}, "mean_difference": 0.025, "mean_absolute_difference_as_percent_of_the_mean_size": 4.1, "mean_absolute_difference_in_changes_between_members_as_percent_of_their_mean_size": 9.3}}}, {"quantity": "Cl 2p3/2 binding energy from the Fermi level, in eV", "methods_and_checks": ["Plane-wave PAW DFT in VASP 6.6.1, as the difference of total energies with and without a core hole, corrected on a surface for the hole's periodic images. Each functional takes the same structure, which r²SCAN+rVV10 in our DFT code relaxed, mostly from a learned potential's proposal. Each element's binding energies are tied to one measured line, so the functionals' agreement on their size shows little, and it's their changes between members that test them. The runs have a frozen core, and on our test molecules r²SCAN's 2p shifts of Al, Si, P and S were on average 6 to 7% larger than all-electron PySCF's, by up to 0.6 eV, and some metals' were off by as large a share or more. A small shift whose initial- and final-state parts nearly cancel can be off by a larger one. A member with unlike atoms of an element gives the sort that its note names. Unless the quantity names an element, that atom can be of another element from one member to the next, as the one that binds comes first. Outside metals each face has its own zero, its vacuum level, so a change of binding energy between faces includes that of their potentials, and spectra wouldn't show it as it stands. Members can differ in their site and coverage, and their own records have the known errors."], "members": [{"member": "bare Ru(0001)", "note": "2p3/2 of Cl in SiMe2Cl2, bonded to Si, and to Ru of the surface; its sort is unchecked against measurements", "r²SCAN": 200.37, "RPBE": 200.29, "PBEsol": 200.2}, {"member": "Ru(0001), with a quarter layer of O in hcp hollows (2×2)", "note": "2p3/2 of Cl in SiMe2Cl2, bonded to Si, and to Ru of the surface; its sort is unchecked against measurements", "r²SCAN": 199.7, "RPBE": 199.69, "PBEsol": 199.62}, {"member": "bare TiN(100)", "note": "2p3/2 of Cl in SiMe2Cl2, bonded to Si, and to Ti of the surface; its own record has a doubt; its sort is unchecked against measurements", "r²SCAN": 199.32, "RPBE": 199.25, "PBEsol": 199.22}], "agreement": {"margin": 0.1, "all methods": {"on_each_member's_sign": {"agree": 3, "disagree": 0}, "on_each_pair's_order": {"agree": 3, "disagree": 0}}, "RPBE against r²SCAN": {"on_each_member's_sign": {"agree": 3, "disagree": 0}, "on_each_pair's_order": {"agree": 3, "disagree": 0}, "mean_difference": -0.0533, "mean_absolute_difference_as_percent_of_the_mean_size": 0.0, "mean_absolute_difference_in_changes_between_members_as_percent_of_their_mean_size": 6.7}, "PBEsol against r²SCAN": {"on_each_member's_sign": {"agree": 3, "disagree": 0}, "on_each_pair's_order": {"agree": 3, "disagree": 0}, "mean_difference": -0.117, "mean_absolute_difference_as_percent_of_the_mean_size": 0.1, "mean_absolute_difference_in_changes_between_members_as_percent_of_their_mean_size": 8.6}}}, {"quantity": "shift from free SiMe2Cl2's Cl bonded to Si, in eV", "methods_and_checks": ["Plane-wave PAW DFT in VASP 6.6.1, as the difference of total energies with and without a core hole, corrected on a surface for the hole's periodic images. Each functional takes the same structure, which r²SCAN+rVV10 in our DFT code relaxed, mostly from a learned potential's proposal. Each element's binding energies are tied to one measured line, so the functionals' agreement on their size shows little, and it's their changes between members that test them. The runs have a frozen core, and on our test molecules r²SCAN's 2p shifts of Al, Si, P and S were on average 6 to 7% larger than all-electron PySCF's, by up to 0.6 eV, and some metals' were off by as large a share or more. A small shift whose initial- and final-state parts nearly cancel can be off by a larger one. A member with unlike atoms of an element gives the sort that its note names. Unless the quantity names an element, that atom can be of another element from one member to the next, as the one that binds comes first. Outside metals each face has its own zero, its vacuum level, so a change of binding energy between faces includes that of their potentials, and spectra wouldn't show it as it stands. Members can differ in their site and coverage, and their own records have the known errors."], "members": [{"member": "bare Ru(0001)", "note": "2p3/2 of Cl in SiMe2Cl2, bonded to Si, and to Ru of the surface; counted from free SiMe2Cl2's Cl bonded to Si; its sort is unchecked against measurements", "r²SCAN": -0.41, "RPBE": -0.59, "PBEsol": -0.44}, {"member": "Ru(0001), with a quarter layer of O in hcp hollows (2×2)", "note": "2p3/2 of Cl in SiMe2Cl2, bonded to Si, and to Ru of the surface; counted from free SiMe2Cl2's Cl bonded to Si; its sort is unchecked against measurements", "r²SCAN": -0.91, "RPBE": -1.03, "PBEsol": -0.89}, {"member": "bare TiN(100)", "note": "2p3/2 of Cl in SiMe2Cl2, bonded to Si, and to Ti of the surface; counted from free SiMe2Cl2's Cl bonded to Si; its own record has a doubt; its sort is unchecked against measurements", "r²SCAN": -3.79, "RPBE": -3.86, "PBEsol": -3.68}, {"member": "hydroxylated monoclinic HfO₂(-111), with 2.3 terminal OH and 2.3 bridging OH per nm²", "note": "2p3/2 of Cl in SiMe2Cl2, bonded to Hf of the surface; counted from free SiMe2Cl2's Cl bonded to Si; its own record has a doubt; its sort is unchecked against measurements", "r²SCAN": -2.65, "HSE06": -2.65, "PBEsol": -2.6}, {"member": "amorphous SiO₂ with 4.1 OH per nm²", "note": "2p3/2 of Cl in SiMe2Cl2 (which has no bond to the surface), bonded to Si; counted from free SiMe2Cl2's Cl bonded to Si; its sort is unchecked against measurements", "r²SCAN": -0.34, "HSE06": -0.36, "PBEsol": -0.41}], "agreement": {"margin": 0.1, "all methods": {"on_each_member's_sign": {"agree": 5, "disagree": 0}, "on_each_pair's_order": {"agree": 9, "disagree": 0, "too_close_to_tell": 1}}, "PBEsol against r²SCAN": {"on_each_member's_sign": {"agree": 5, "disagree": 0}, "on_each_pair's_order": {"agree": 9, "disagree": 0, "too_close_to_tell": 1}, "mean_difference": 0.016, "mean_absolute_difference_as_percent_of_the_mean_size": 3.5, "mean_absolute_difference_in_changes_between_members_as_percent_of_their_mean_size": 4.8}, "RPBE against r²SCAN": {"on_each_member's_sign": {"agree": 3, "disagree": 0}, "on_each_pair's_order": {"agree": 3, "disagree": 0}, "mean_difference": -0.123, "mean_absolute_difference_as_percent_of_the_mean_size": 7.2, "mean_absolute_difference_in_changes_between_members_as_percent_of_their_mean_size": 3.3}, "HSE06 against r²SCAN": {"on_each_member's_sign": {"agree": 2, "disagree": 0}, "on_each_pair's_order": {"agree": 1, "disagree": 0}, "mean_difference": -0.01, "mean_absolute_difference_as_percent_of_the_mean_size": 0.7, "mean_absolute_difference_in_changes_between_members_as_percent_of_their_mean_size": 0.9}}}, {"quantity": "C 1s binding energy from the Fermi level, in eV", "methods_and_checks": ["Plane-wave PAW DFT in VASP 6.6.1, as the difference of total energies with and without a core hole, corrected on a surface for the hole's periodic images. Each functional takes the same structure, which r²SCAN+rVV10 in our DFT code relaxed, mostly from a learned potential's proposal. Each element's binding energies are tied to one measured line, so the functionals' agreement on their size shows little, and it's their changes between members that test them. The runs have a frozen core, and on our test molecules r²SCAN's 2p shifts of Al, Si, P and S were on average 6 to 7% larger than all-electron PySCF's, by up to 0.6 eV, and some metals' were off by as large a share or more. A small shift whose initial- and final-state parts nearly cancel can be off by a larger one. A member with unlike atoms of an element gives the sort that its note names. Unless the quantity names an element, that atom can be of another element from one member to the next, as the one that binds comes first. Outside metals each face has its own zero, its vacuum level, so a change of binding energy between faces includes that of their potentials, and spectra wouldn't show it as it stands. Members can differ in their site and coverage, and their own records have the known errors."], "members": [{"member": "bare Ru(0001)", "note": "1s of C in SiMe2Cl2, bonded to 3 H and Si; its own record has a doubt; its sort is unchecked against measurements. With a hole in every cell the work function is under 2 eV, so the species probably draws too many electrons.", "r²SCAN": 284.76, "RPBE": 284.74, "PBEsol": 284.64}, {"member": "Ru(0001), with a quarter layer of O in hcp hollows (2×2)", "note": "1s of C in SiMe2Cl2, bonded to 3 H and Si; its sort is unchecked against measurements", "r²SCAN": 284.4, "RPBE": 284.49, "PBEsol": 284.35}, {"member": "bare TiN(100)", "note": "1s of C in SiMe2Cl2, bonded to 3 H and Si; its own record has a doubt; its sort is unchecked against measurements", "r²SCAN": 285.08, "RPBE": 285.01, "PBEsol": 284.95}], "agreement": {"margin": 0.1, "all methods": {"on_each_member's_sign": {"agree": 3, "disagree": 0}, "on_each_pair's_order": {"agree": 3, "disagree": 0}}, "RPBE against r²SCAN": {"on_each_member's_sign": {"agree": 3, "disagree": 0}, "on_each_pair's_order": {"agree": 3, "disagree": 0}, "mean_difference": 0.0, "mean_absolute_difference_as_percent_of_the_mean_size": 0.0, "mean_absolute_difference_in_changes_between_members_as_percent_of_their_mean_size": 23.5}, "PBEsol against r²SCAN": {"on_each_member's_sign": {"agree": 3, "disagree": 0}, "on_each_pair's_order": {"agree": 3, "disagree": 0}, "mean_difference": -0.1, "mean_absolute_difference_as_percent_of_the_mean_size": 0.0, "mean_absolute_difference_in_changes_between_members_as_percent_of_their_mean_size": 11.8}}}, {"quantity": "shift from free SiMe2Cl2's C bonded to 3 H and Si, in eV", "methods_and_checks": ["Plane-wave PAW DFT in VASP 6.6.1, as the difference of total energies with and without a core hole, corrected on a surface for the hole's periodic images. Each functional takes the same structure, which r²SCAN+rVV10 in our DFT code relaxed, mostly from a learned potential's proposal. Each element's binding energies are tied to one measured line, so the functionals' agreement on their size shows little, and it's their changes between members that test them. The runs have a frozen core, and on our test molecules r²SCAN's 2p shifts of Al, Si, P and S were on average 6 to 7% larger than all-electron PySCF's, by up to 0.6 eV, and some metals' were off by as large a share or more. A small shift whose initial- and final-state parts nearly cancel can be off by a larger one. A member with unlike atoms of an element gives the sort that its note names. Unless the quantity names an element, that atom can be of another element from one member to the next, as the one that binds comes first. Outside metals each face has its own zero, its vacuum level, so a change of binding energy between faces includes that of their potentials, and spectra wouldn't show it as it stands. Members can differ in their site and coverage, and their own records have the known errors."], "members": [{"member": "bare Ru(0001)", "note": "1s of C in SiMe2Cl2, bonded to 3 H and Si; counted from free SiMe2Cl2's C bonded to 3 H and Si; its own record has a doubt; its sort is unchecked against measurements. With a hole in every cell the work function is under 2 eV, so the species probably draws too many electrons.", "r²SCAN": -0.72, "RPBE": -0.87, "PBEsol": -0.75}, {"member": "Ru(0001), with a quarter layer of O in hcp hollows (2×2)", "note": "1s of C in SiMe2Cl2, bonded to 3 H and Si; counted from free SiMe2Cl2's C bonded to 3 H and Si; its sort is unchecked against measurements", "r²SCAN": -0.91, "RPBE": -0.97, "PBEsol": -0.92}, {"member": "bare TiN(100)", "note": "1s of C in SiMe2Cl2, bonded to 3 H and Si; counted from free SiMe2Cl2's C bonded to 3 H and Si; its own record has a doubt; its sort is unchecked against measurements", "r²SCAN": -2.73, "RPBE": -2.84, "PBEsol": -2.71}, {"member": "hydroxylated monoclinic HfO₂(-111), with 2.3 terminal OH and 2.3 bridging OH per nm²", "note": "1s of C in SiMe2Cl2, bonded to 3 H and Si; the mean of 1 at -1.24 and 1 at -1.22 in r²SCAN; counted from free SiMe2Cl2's C bonded to 3 H and Si; its own record has a doubt; its sort is unchecked against measurements", "r²SCAN": -1.23, "HSE06": -1.2, "PBEsol": -1.26}, {"member": "amorphous SiO₂ with 4.1 OH per nm²", "note": "1s of C in SiMe2Cl2 (which has no bond to the surface), bonded to 3 H and Si; counted from free SiMe2Cl2's C bonded to 3 H and Si; its sort is unchecked against measurements", "r²SCAN": -0.59, "HSE06": -0.6, "PBEsol": -0.63}], "agreement": {"margin": 0.1, "all methods": {"on_each_member's_sign": {"agree": 5, "disagree": 0}, "on_each_pair's_order": {"agree": 9, "disagree": 0, "too_close_to_tell": 1}}, "PBEsol against r²SCAN": {"on_each_member's_sign": {"agree": 5, "disagree": 0}, "on_each_pair's_order": {"agree": 10, "disagree": 0}, "mean_difference": -0.018, "mean_absolute_difference_as_percent_of_the_mean_size": 2.1, "mean_absolute_difference_in_changes_between_members_as_percent_of_their_mean_size": 2.9}, "RPBE against r²SCAN": {"on_each_member's_sign": {"agree": 3, "disagree": 0}, "on_each_pair's_order": {"agree": 2, "disagree": 0, "too_close_to_tell": 1}, "mean_difference": -0.107, "mean_absolute_difference_as_percent_of_the_mean_size": 7.3, "mean_absolute_difference_in_changes_between_members_as_percent_of_their_mean_size": 4.5}, "HSE06 against r²SCAN": {"on_each_member's_sign": {"agree": 2, "disagree": 0}, "on_each_pair's_order": {"agree": 1, "disagree": 0}, "mean_difference": 0.01, "mean_absolute_difference_as_percent_of_the_mean_size": 2.2, "mean_absolute_difference_in_changes_between_members_as_percent_of_their_mean_size": 6.3}}}, {"quantity": "shift from the substrate's own line, of a surface atom that the species has changed, in eV", "methods_and_checks": ["Plane-wave PAW DFT in VASP 6.6.1, as the difference of total energies with and without a core hole, corrected on a surface for the hole's periodic images. Each functional takes the same structure, which r²SCAN+rVV10 in our DFT code relaxed, mostly from a learned potential's proposal. Each element's binding energies are tied to one measured line, so the functionals' agreement on their size shows little, and it's their changes between members that test them. The runs have a frozen core, and on our test molecules r²SCAN's 2p shifts of Al, Si, P and S were on average 6 to 7% larger than all-electron PySCF's, by up to 0.6 eV, and some metals' were off by as large a share or more. A small shift whose initial- and final-state parts nearly cancel can be off by a larger one. A member with unlike atoms of an element gives the sort that its note names. Unless the quantity names an element, that atom can be of another element from one member to the next, as the one that binds comes first. Outside metals each face has its own zero, its vacuum level, so a change of binding energy between faces includes that of their potentials, and spectra wouldn't show it as it stands. Members can differ in their site and coverage, and their own records have the known errors."], "members": [{"member": "bare Ru(0001)", "note": "3d5/2 of surface Ru bonded to 9 Ru, and to Cl of the species; its sort is unchecked against measurements", "r²SCAN": -0.31, "RPBE": -0.3, "PBEsol": -0.26}, {"member": "Ru(0001), with a quarter layer of O in hcp hollows (2×2)", "note": "3d5/2 of surface Ru bonded to 9 Ru, and to Cl of the species; its sort is unchecked against measurements", "r²SCAN": -0.4, "RPBE": -0.37, "PBEsol": -0.34}, {"member": "bare TiN(100)", "note": "2p3/2 of surface Ti bonded to 5 N, and to Cl of the species; its own record has a doubt; its sort is unchecked against measurements", "r²SCAN": 0.08, "RPBE": 0.05, "PBEsol": 0.05}, {"member": "hydroxylated monoclinic HfO₂(-111), with 2.3 terminal OH and 2.3 bridging OH per nm²", "note": "4f7/2 of surface Hf bonded to 6 O, and to Cl of the species; its own record has a doubt; its sort is unchecked against measurements", "r²SCAN": 0.09, "HSE06": 0.09, "PBEsol": 0.07}], "agreement": {"margin": 0.1, "all methods": {"on_each_member's_sign": {"agree": 2, "disagree": 0, "too_close_to_tell": 2}, "on_each_pair's_order": {"agree": 4, "disagree": 0, "too_close_to_tell": 2}}, "PBEsol against r²SCAN": {"on_each_member's_sign": {"agree": 2, "disagree": 0, "too_close_to_tell": 2}, "on_each_pair's_order": {"agree": 4, "disagree": 0, "too_close_to_tell": 2}, "mean_difference": 0.015, "mean_absolute_difference_as_percent_of_the_mean_size": 18.2, "mean_absolute_difference_in_changes_between_members_as_percent_of_their_mean_size": 18.3}, "RPBE against r²SCAN": {"on_each_member's_sign": {"agree": 2, "disagree": 0, "too_close_to_tell": 1}, "on_each_pair's_order": {"agree": 2, "disagree": 0, "too_close_to_tell": 1}, "mean_difference": 0.00333, "mean_absolute_difference_as_percent_of_the_mean_size": 8.9, "mean_absolute_difference_in_changes_between_members_as_percent_of_their_mean_size": 12.5}}}, {"quantity": "Si 2p3/2 binding energy from the clean face's vacuum level, in eV", "methods_and_checks": ["Plane-wave PAW DFT in VASP 6.6.1, as the difference of total energies with and without a core hole, corrected on a surface for the hole's periodic images. Each functional takes the same structure, which r²SCAN+rVV10 in our DFT code relaxed, mostly from a learned potential's proposal. Each element's binding energies are tied to one measured line, so the functionals' agreement on their size shows little, and it's their changes between members that test them. The runs have a frozen core, and on our test molecules r²SCAN's 2p shifts of Al, Si, P and S were on average 6 to 7% larger than all-electron PySCF's, by up to 0.6 eV, and some metals' were off by as large a share or more. A small shift whose initial- and final-state parts nearly cancel can be off by a larger one. A member with unlike atoms of an element gives the sort that its note names. Unless the quantity names an element, that atom can be of another element from one member to the next, as the one that binds comes first. Outside metals each face has its own zero, its vacuum level, so a change of binding energy between faces includes that of their potentials, and spectra wouldn't show it as it stands. Members can differ in their site and coverage, and their own records have the known errors."], "members": [{"member": "hydroxylated monoclinic HfO₂(-111), with 2.3 terminal OH and 2.3 bridging OH per nm²", "note": "2p3/2 of Si in SiMe2Cl2, bonded to 2 C and Cl, and to O of the surface; its own record has a doubt; its sort is unchecked against measurements", "r²SCAN": 107.19, "HSE06": 107.29, "PBEsol": 107.04}, {"member": "amorphous SiO₂ with 4.1 OH per nm²", "note": "2p3/2 of Si in SiMe2Cl2 (which has no bond to the surface), bonded to 2 C and 2 Cl; its sort is unchecked against measurements", "r²SCAN": 107.72, "HSE06": 107.77, "PBEsol": 107.58}], "agreement": {"margin": 0.1, "all methods": {"on_each_member's_sign": {"agree": 2, "disagree": 0}, "on_each_pair's_order": {"agree": 1, "disagree": 0}}, "HSE06 against r²SCAN": {"on_each_member's_sign": {"agree": 2, "disagree": 0}, "on_each_pair's_order": {"agree": 1, "disagree": 0}, "mean_difference": 0.075, "mean_absolute_difference_as_percent_of_the_mean_size": 0.1, "mean_absolute_difference_in_changes_between_members_as_percent_of_their_mean_size": 9.4}, "PBEsol against r²SCAN": {"on_each_member's_sign": {"agree": 2, "disagree": 0}, "on_each_pair's_order": {"agree": 1, "disagree": 0}, "mean_difference": -0.145, "mean_absolute_difference_as_percent_of_the_mean_size": 0.1, "mean_absolute_difference_in_changes_between_members_as_percent_of_their_mean_size": 1.9}}}, {"quantity": "Cl 2p3/2 binding energy from the clean face's vacuum level, in eV", "methods_and_checks": ["Plane-wave PAW DFT in VASP 6.6.1, as the difference of total energies with and without a core hole, corrected on a surface for the hole's periodic images. Each functional takes the same structure, which r²SCAN+rVV10 in our DFT code relaxed, mostly from a learned potential's proposal. Each element's binding energies are tied to one measured line, so the functionals' agreement on their size shows little, and it's their changes between members that test them. The runs have a frozen core, and on our test molecules r²SCAN's 2p shifts of Al, Si, P and S were on average 6 to 7% larger than all-electron PySCF's, by up to 0.6 eV, and some metals' were off by as large a share or more. A small shift whose initial- and final-state parts nearly cancel can be off by a larger one. A member with unlike atoms of an element gives the sort that its note names. Unless the quantity names an element, that atom can be of another element from one member to the next, as the one that binds comes first. Outside metals each face has its own zero, its vacuum level, so a change of binding energy between faces includes that of their potentials, and spectra wouldn't show it as it stands. Members can differ in their site and coverage, and their own records have the known errors."], "members": [{"member": "hydroxylated monoclinic HfO₂(-111), with 2.3 terminal OH and 2.3 bridging OH per nm²", "note": "2p3/2 of Cl in SiMe2Cl2, bonded to Hf of the surface; its own record has a doubt; its sort is unchecked against measurements", "r²SCAN": 203.17, "HSE06": 203.16, "PBEsol": 203.21}, {"member": "amorphous SiO₂ with 4.1 OH per nm²", "note": "2p3/2 of Cl in SiMe2Cl2 (which has no bond to the surface), bonded to Si; its sort is unchecked against measurements", "r²SCAN": 205.48, "HSE06": 205.45, "PBEsol": 205.4}], "agreement": {"margin": 0.1, "all methods": {"on_each_member's_sign": {"agree": 2, "disagree": 0}, "on_each_pair's_order": {"agree": 1, "disagree": 0}}, "HSE06 against r²SCAN": {"on_each_member's_sign": {"agree": 2, "disagree": 0}, "on_each_pair's_order": {"agree": 1, "disagree": 0}, "mean_difference": -0.02, "mean_absolute_difference_as_percent_of_the_mean_size": 0.0, "mean_absolute_difference_in_changes_between_members_as_percent_of_their_mean_size": 0.9}, "PBEsol against r²SCAN": {"on_each_member's_sign": {"agree": 2, "disagree": 0}, "on_each_pair's_order": {"agree": 1, "disagree": 0}, "mean_difference": -0.02, "mean_absolute_difference_as_percent_of_the_mean_size": 0.0, "mean_absolute_difference_in_changes_between_members_as_percent_of_their_mean_size": 5.2}}}, {"quantity": "C 1s binding energy from the clean face's vacuum level, in eV", "methods_and_checks": ["Plane-wave PAW DFT in VASP 6.6.1, as the difference of total energies with and without a core hole, corrected on a surface for the hole's periodic images. Each functional takes the same structure, which r²SCAN+rVV10 in our DFT code relaxed, mostly from a learned potential's proposal. Each element's binding energies are tied to one measured line, so the functionals' agreement on their size shows little, and it's their changes between members that test them. The runs have a frozen core, and on our test molecules r²SCAN's 2p shifts of Al, Si, P and S were on average 6 to 7% larger than all-electron PySCF's, by up to 0.6 eV, and some metals' were off by as large a share or more. A small shift whose initial- and final-state parts nearly cancel can be off by a larger one. A member with unlike atoms of an element gives the sort that its note names. Unless the quantity names an element, that atom can be of another element from one member to the next, as the one that binds comes first. Outside metals each face has its own zero, its vacuum level, so a change of binding energy between faces includes that of their potentials, and spectra wouldn't show it as it stands. Members can differ in their site and coverage, and their own records have the known errors."], "members": [{"member": "hydroxylated monoclinic HfO₂(-111), with 2.3 terminal OH and 2.3 bridging OH per nm²", "note": "1s of C in SiMe2Cl2, bonded to 3 H and Si; the mean of 1 at 289.29 and 1 at 289.30 in r²SCAN; its own record has a doubt; its sort is unchecked against measurements", "r²SCAN": 289.29, "HSE06": 289.35, "PBEsol": 289.31}, {"member": "amorphous SiO₂ with 4.1 OH per nm²", "note": "1s of C in SiMe2Cl2 (which has no bond to the surface), bonded to 3 H and Si; its sort is unchecked against measurements", "r²SCAN": 289.93, "HSE06": 289.96, "PBEsol": 289.94}], "agreement": {"margin": 0.1, "all methods": {"on_each_member's_sign": {"agree": 2, "disagree": 0}, "on_each_pair's_order": {"agree": 1, "disagree": 0}}, "HSE06 against r²SCAN": {"on_each_member's_sign": {"agree": 2, "disagree": 0}, "on_each_pair's_order": {"agree": 1, "disagree": 0}, "mean_difference": 0.045, "mean_absolute_difference_as_percent_of_the_mean_size": 0.0, "mean_absolute_difference_in_changes_between_members_as_percent_of_their_mean_size": 4.7}, "PBEsol against r²SCAN": {"on_each_member's_sign": {"agree": 2, "disagree": 0}, "on_each_pair's_order": {"agree": 1, "disagree": 0}, "mean_difference": 0.015, "mean_absolute_difference_as_percent_of_the_mean_size": 0.0, "mean_absolute_difference_in_changes_between_members_as_percent_of_their_mean_size": 1.6}}}]}